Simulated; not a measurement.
{"formula": "IrP3", "space_group": "Im-3", "property": "surface energy and band edges", "of": {"face": "(1 0 0)", "termination": "half a plane of P, with P at 1.15 Å and Ir at 2.01 Å beneath it as cut"}, "method": {"name": "r²SCAN on a slab, with HSE06 for the band edges that are marked so", "program": "dft", "known_error": "In our tests on ten faces, ionisation energies were on average 0.4 eV off in HSE06 and 0.8 in r²SCAN, and up to 1.1 and 1.7 too low (MgO), and seven faces' affinities 0.3 and 0.4 eV off on average, and up to 0.9 and 1.2; the surface energy is untested."}, "notes": ["The band edges given are the crystal's own.", "Broken P–P bonds may be left dangling, and a face that rebonds can have a far lower energy and other band edges.", "The surface stress is rough: in our test on one face of a metal, it went from 0.8 to 1.9 N/m with the mesh and the thickness.", "The cut leaves half of one plane on each side, and a face that ends in a whole plane can have very different values.", "The cut breaks 12.4 P–P (2.24 to 2.35 Å) and 6.2 Ir–P (2.35 Å) bonds per nm², for the two new faces together.", "The slab is bare and stoichiometric. A learned potential (PET-OMat) chose its cut and starting positions, from which r²SCAN relaxed it, with its middle held. A reconstruction may have been missed.", "The values leave out spin–orbit coupling."], "caution": "Some of these results are doubtful; see the notes after them.", "values": {"surface_energy_J_per_m2": 1.63, "ionisation_energy_eV": 4.68, "electron_affinity_eV": 4.37, "ionisation_energy_hse06_eV": 4.85, "electron_affinity_hse06_eV": 4.13, "work_function_eV": 5.34, "gap_at_face_eV": 0.0, "tensile_surface_stress_averaged_over_directions_N_per_m": 1.5, "outer_atoms_move_out_from_slab_middle_A": {"P": -0.6}}, "structure": {"cell": {"a": 8.043}, "sites": [["Ir", "8c", 0.25, 0.25, 0.25], ["P", "24g", 0, 0.1392, 0.3542]], "relaxed_in": "r²SCAN", "starting_structure": "a calculated one from the Materials Project", "slab": {"atoms": 80, "thickness_A": 20.1, "surface_cell": {"a": 8.04, "b": 8.04, "gamma": 90.0}}}, "ground_state": {"method": "r²SCAN", "program": "dft", "energy_above_hull_meV_per_atom": 0, "magnetic_order": "none"}, "notes_on_the_results": {"notes": ["Relaxing forms new P–P bonds of 2.16 Å in place of severed ones.", "It moves P atoms by up to 1.3 Å, so the values are of a face that has rearranged, and may no longer end as it was cut.", "The face has states of its own at the Fermi level. Moments or a larger reconstruction could open a gap and lower the energy.", "In the slab's middle the Fermi level lies 0.7 eV under the crystal's gap. In a thick crystal, charge would pass between the face and the inside and bend the bands, so the ionisation energy and the affinity may be too low by about as much.", "The band edges in HSE06 rest on its gap for the crystal, of 0.72 eV. In our tests on eight semiconductors of Ru or Ir, HSE06's gaps were 0.3 eV wider than measured on average, and r²SCAN's were the nearer in six.", "HSE06 was run on a mesh that is coarse for a slab with no gap, so its band edges are less sure.", "Another cut of this face, which the learned potential puts about as low or lower, wasn't calculated to the end or failed a check.", "The remaining notes are on the crystal's structure and ground state.", "In r²SCAN, a gap as narrow as this crystal's is often half the real one, or less."]}, "run_times": {"this_property": ["The learned potential PET-OMat, first guess at the structure, which DFT may not use (16 atoms): 7 s on 4 vCPUs (Intel Xeon).", "The learned potential PET-OMat, screening and relaxations of candidate slabs, 3 runs (at most 128 atoms): from 1.8 min (1 face) to 6.2 min (8 faces) on 16 vCPUs (AMD EPYC), summing to 11 min.", "r²SCAN single point, 27 runs: from 11 s (48 atoms, 9 k-points, cell with vacuum) to 6.6 min (96 atoms, 40 k-points, cell with vacuum) on 16 vCPUs, summing to 53 min.", "r²SCAN single point, 4 runs: from 27 s (16 atoms, 150 k-points) to 39 s (16 atoms, 224 k-points) on 4 vCPUs (AMD EPYC), summing to 2.1 min.", "r²SCAN relaxation in a fixed cell, 15 runs (cell with vacuum): from 24 s (32 atoms, 16 k-points, 6 steps) to 3.8 min (96 atoms, 15 k-points, 6 steps) on 16 vCPUs (AMD EPYC), summing to 26 min.", "HSE06 single point with band energies (16 atoms, 4×4×4 k-mesh, bands at 2 k-points): 39 s on 16 vCPUs (AMD EPYC).", "r²SCAN single point with band energies, 2 runs (16 atoms, bands at 1 k-point): 6 s (4×4×4 k-mesh) and 8 s (5×5×5 k-mesh) on 4 vCPUs (AMD EPYC).", "r²SCAN single point with band energies (96 atoms, 49 k-points, bands at 15 k-points, cell with vacuum): 6.8 min on 16 vCPUs (AMD EPYC).", "HSE06 single point, 3 runs (cell with vacuum): from 9.0 min (32 atoms, 9 k-points) to 56 min (64 atoms, 6 k-points) on 16 vCPUs (AMD EPYC), summing to 75 min.", "HSE06 single point, 2 runs (64 atoms, 9 k-points, cell with vacuum): 50 to 51 min each on 32 vCPUs (AMD EPYC).", "Together these used 100 vCPU-hours.", "These runs were for 6 cuts of its faces together."]}}